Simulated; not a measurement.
{"formula": "MgSiO3", "space_group": "C2/c", "property": "orbital make-up of the electronic states", "method": {"name": "r²SCAN, with Löwdin's projections of the states", "program": "our DFT code", "known_error": "In our tests on 61 crystals, our DFT code and VASP agreed within 0.05 eV on a centre and 1 point on a share nine times in ten, but another choice of orbitals often changes a share by 10 to 60% of itself, and typically moves a centre by 0.1 eV, or by 0.3 for an early metal's d and 0.7 for a metal's p."}, "notes": ["Our DFT code projects the states on free atoms' orbitals, made orthogonal by Löwdin's method, and our own script averages over energy, so counts and shares are approximate.", "A shell's centre is the mean energy of the middle 80% of its filled states, over all its element's atoms, and its marks are the means around their 10% and 90% points. Its count includes its share of the bonds, so a formally empty shell has one too.", "What a shell has below the lowest energy that is counted, as in the 2s bands of N, O and F, is left out, so its count can be short.", "Energies are from the valence-band top, and states are counted down to −12 eV. A shell may have gaps between its marks, so its centre is a mean and needn't be a level. Weight in a distant band can pull a mark far out, and the centre too.", "The shares of the highest filled and the lowest empty state are means over any states that are degenerate with them. Those within 0.3 eV can differ, since a flatter band nearby can outweigh that state.", "The remaining notes are on the crystal's structure and ground state.", "A real form can lie above another if it is made at high pressure or temperature. DFT can also misrank two forms, as r²SCAN puts rutile above anatase, and hcp Co above bcc.", "The gap in r²SCAN is typically 20 to 30% too narrow, by our tests."], "caution": "Some of these results are doubtful; see the notes after them.", "structure": {"cell": {"a": 9.39, "b": 8.818, "c": 4.994, "beta": 102.46}, "sites": [["Mg", "4e", 0, 0.0958, 0.25], ["Mg", "4e", 0, 0.7286, 0.25], ["Si", "8f", 0.2017, 0.4095, 0.2853], ["O", "8f", 0.1211, 0.2655, 0.1322], ["O", "8f", 0.1217, 0.0916, 0.6408], ["O", "8f", 0.1469, 0.4419, 0.5784]], "relaxed_in": "r²SCAN", "starting_structure": "a calculated one from the Materials Project"}, "values": {"filled_shells": {"Si 3p": {"electrons_per_atom": 0.9, "centre_eV": -4.62, "lower_mark_eV": -6.9, "upper_mark_eV": -2.1}, "O 2p": {"electrons_per_atom": 5.3, "centre_eV": -2.81, "lower_mark_eV": -6.0, "upper_mark_eV": -0.8}}, "shares_within_0.3_eV_of_the_valence_band_top_percent": {"O 2p": 97, "Si 3p": 2, "the rest": 2}, "shares_within_0.3_eV_of_the_conduction_band_bottom_percent": {"O 2p": 3, "Si 3p": 2, "the rest": 95}, "shares_of_the_highest_filled_state_percent": {"O 2p": 97, "Si 3p": 1, "the rest": 2}, "shares_of_the_lowest_empty_state_percent": {"O 2p": 1, "Si 3p": 1, "the rest": 98}}, "ground_state": {"method": "r²SCAN", "program": "our DFT code", "energy_above_hull_meV_per_atom": 9, "magnetic_order": "none"}, "notes_on_the_results": {"notes": ["The rest of the states lies in shells that aren't named, such as most elements' outer s, or in no orbital, as between the atoms. At the conduction-band bottom it is so large that the named shells are a poor description. Most metals' empty p shells aren't projected on, so their neighbours' counts and shares take in part of that weight.", "The remaining notes are on the crystal's structure and ground state.", "The crystal lies 9 meV per atom above another structure of this formula, a measured one (COD 1548551) in space group P2_1/c."]}, "run_times": {"this_property": ["Our DFT code, r²SCAN single point with density of states (20 atoms, 80 k-points, 972-point k-mesh for the density of states): 23 s on 16 vCPUs (AMD EPYC)."]}}